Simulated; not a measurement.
{"formula": "Rb2Co3F8", "space_group": "C2/m", "property": "relaxed structure and formation energy", "method": {"name": "r²SCAN+U (U = 2.3 eV on Co)", "program": "dft", "known_error": "On oxides and halides with a U in our tests, it missed measured formation enthalpies by 0.03 eV per atom and volumes by 1% on average. Its competing phases and elements may have used any of our builds. Put on one zero, their energies agreed within 0.13 meV per atom in nine of ten, but about one magnetic run in fifty ended in another state."}, "notes": ["A learned potential took the relaxation's first steps, and DFT finished it. No distortion of lower symmetry was looked for, except any that an order of spins or orbitals brings, so the crystal may be unstable against one.", "The hull is built from a list of measured and predicted phases of these elements, in the same method. Most of those were relaxed by a learned potential and then loosely by DFT, which in a few left the potential's cell as it was.", "The energies of the metals with a U, and of O₂, F₂ and Cl₂, each have a shift that is fitted to measured formation enthalpies.", "In our tests on fluorides of Cr and Co, the method favoured the metal's higher valence by about 0.2 eV per metal atom, which bears on the energy above the hull.", "A label such as Co1 counts that element's sites, in the structure's order.", "The formation energy is relative to bcc Rb, Co's fitted energy and F₂'s fitted energy.", "Our list of phases has no other structure of this formula, so none was compared.", "In our tests on five chlorides and bromides, the gap in r²SCAN with a U was up to 1.5 eV too narrow. We have tested no fluoride, whose gap may be several eV too narrow.", "r²SCAN+U can choose the wrong magnetic order, or give one to a crystal that really has none."], "caution": "Some of these results are doubtful; see the notes after them.", "structure": {"cell": {"a": 12.962, "b": 6.382, "c": 5.445, "beta": 108.35}, "sites": [["Rb", "4i", 0.2752, 0, 0.8253], ["Co", "2a", 0, 0, 0], ["Co", "4h", 0, 0.2551, 0.5], ["F", "4i", 0.0862, 0, 0.4026], ["F", "4i", 0.4024, 0, 0.52], ["F", "8j", 0.0856, 0.2187, 0.8793]], "relaxed_in": "r²SCAN+U (U = 2.3 eV on Co)", "before_relaxation": {"source": "a calculated one from the Alexandria database", "space_group": "C2/m", "cell": {"a": 13.156, "b": 6.458, "c": 5.53, "beta": 109.27}, "sites": [["Rb", "4i", 0.277, 0, 0.8221], ["Co", "2a", 0, 0, 0], ["Co", "4h", 0, 0.2574, 0.5], ["F", "4i", 0.0872, 0, 0.4003], ["F", "4i", 0.4022, 0, 0.5202], ["F", "8j", 0.0857, 0.2149, 0.8766]]}}, "values": {"formation_energy_eV_per_atom": -2.548, "energy_above_hull_meV_per_atom": 59, "band_gap_eV": 3.71, "gap_is_direct": false, "least_direct_gap_eV": 3.73, "density_g_per_cm3": 3.88, "volume_Å3_per_atom": 16.44, "magnetic_order": "ferromagnetic", "kind_of_order_is_decided_in_this_method": false, "net_moment_μB_per_formula_unit": 9.0, "dimensions_of_bonding": 3, "is_polar": false, "nearest_neighbours_Å": {"Co–F": 2.02, "Rb–F": 2.69}, "neighbours": {"Rb": "6 F (3 at 2.69, 1 at 2.78 and 2 at 2.92 Å) [distorted RbF₆ trigonal prism; 1 more F at 3.62 Å]", "Co1": "6 F (4 at 2.02 and 2 at 2.12 Å) [CoF₆ octahedron, angles 80 to 100°]", "Co2": "6 F (4 at 2.03 and 2 at 2.13 Å) [CoF₆ octahedron, angles 80 to 101°]", "F1": "3 Co (1 at 2.12 and 2 at 2.13 Å) and 1 Rb at 2.78 Å", "F2": "2 Co at 2.03 Å (100° apart) and 1 Rb at 2.69 Å", "F3": "2 Co at 2.02 and 2.03 Å (103° apart) and 2 Rb at 2.69 and 2.92 Å"}, "shortest_distances_of_other_pairs_Å": {"Co–Co": 3.13, "Rb–Co": 3.81, "Rb–Rb": 3.87}, "lowest_mixture_of_other_formulas": [{"formula": "RbCoF3", "space_group": "Pm-3m", "share_of_atoms": 0.769, "formation_energy_eV_per_atom": -2.68, "structure_is_by_analogy": true}, {"formula": "CoF2", "space_group": "P4_2/mnm", "share_of_atoms": 0.231, "formation_energy_eV_per_atom": -2.363, "structure_is_from": "the Materials Project"}], "energy_above_that_mixture_meV_per_atom": 59}, "notes_on_the_results": {"notes": ["The lowest orders that were compared lie within 1 meV per magnetic atom of each other, so in this method the crystal would order only below about 10 K, if at all, unless other pairs of spins couple more strongly.", "Through its 6 F, each Co shares edges with 4 Co. That count leaves out Rb.", "The relaxed crystal is itself among the listed phases, one from Alexandria.", "The magnetic order is undecided, since the lowest states are too close to rank with confidence.", "Occupations of the d shells' natural orbitals, out of 1 for each spin, with U = 2.3 eV on Co: Co1, majority 1.00 × 5 and minority 1.00 × 2, 0.10, 0.07, 0.03; Co2, majority 1.00 × 5 and minority 1.00 × 2, 0.09, 0.08, 0.03.", "The electrons with a U may settle in several states, and this is the lowest that a search found in this cell.", "The band gap is indirect, from the zone-boundary point k = (0, 0, 0.5) to the zone-boundary point k = (0.5, 0.5, −0.5). Both edges of the gap belong to the minority spin. The least direct gap within one spin lies at the zone-boundary point k = (0, 0, 0.5). Here k is in the reciprocal axes of the conventional cell."]}, "run_times": {"relaxation_and_ground_state": ["The learned potential PET-OMat, first guess at the structure, which DFT may not use (13 atoms): 9 s on 4 vCPUs (AMD EPYC).", "r²SCAN+U single point, 13 runs (13 atoms): from 10 s (48 k-points, light settings) to 38 s (48 k-points, spin-polarised) on 4 vCPUs (Intel Xeon), summing to 4.7 min.", "r²SCAN+U single point, 15 runs (spin-polarised): from 8 s (26 atoms, 24 k-points, light settings) to 26 s (13 atoms, 192 k-points) on 16 vCPUs (Intel Xeon), summing to 3.9 min.", "r²SCAN+U search for the lowest filling of the orbitals, 2 runs (13 atoms, 15 k-points, spin-polarised, light settings): 16 s to 3.6 min each on 4 vCPUs (Intel Xeon).", "r²SCAN+U relaxation (13 atoms, 48 k-points, spin-polarised, 5 steps): 21 s on 16 vCPUs (Intel Xeon).", "r²SCAN+U single point with band energies, 2 runs (13 atoms, 192 k-points, spin-polarised): 20 s (bands at 28 k-points) and 27 s (bands at 79 k-points) on 16 vCPUs (Intel Xeon).", "Together these used 1.9 vCPU-hours."]}}